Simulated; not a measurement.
{"formula": "MgZn2O3", "space_group": "Cc", "property": "Seebeck coefficient against doping and temperature", "of": {"carriers": "holes"}, "method": {"name": "Boltzmann equation at a constant relaxation time, on r²SCAN's bands with spin–orbit coupling", "program": "The DFT code and BoltzTraP2 26.3.1", "known_error": "In our only tests with gaps over 1 eV in r²SCAN, on three oxides and TiCoSb, whose gaps reach 2.2 eV, it fell short of all 14 measured coefficients, typically by a third."}, "notes": ["BoltzTraP2 interpolated the bands from 329 k-points that symmetry leaves distinct, and misses further points near the edges by about 1 meV.", "Each mass is that of one parabolic band with as many holes and the same conductivity or Seebeck coefficient.", "The values without an axis are for grains of all orientations side by side. In so low a symmetry the axes are the conductivity's principal ones, which are found anew at each doping and temperature.", "While one sign of carrier conducts, the coefficient depends on how the relaxation time changes with energy, and not on its length. The second set of values has scattering in proportion to the density of states, which in doped crystals missed measurements by more, nearly always falling short, and sometimes had the wrong sign.", "Doping only moves the Fermi level in the static crystal's bands, which is crude at 10²¹ per cm³. Phonon drag and polarons are left out, and whether the crystal can be so doped or so heated isn't calculated.", "The remaining notes are on the crystal's structure and ground state.", "The gap of an oxide of Zn, Cd, In or tetravalent Sn in r²SCAN is often half the real one."], "caution": "Some of these results are doubtful; see the notes after them.", "structure": {"cell": {"a": 5.576, "b": 9.65, "c": 5.587, "beta": 109.62}, "sites": [["Mg", "4a", 0, 0.0844, 0], ["Zn", "4a", 0.0005, 0.2495, 0.5022], ["Zn", "4a", 0.0031, 0.4174, 0.0023], ["O", "4a", 0.3742, 0.0837, 0.1265], ["O", "4a", 0.377, 0.25, 0.6264], ["O", "4a", 0.3783, 0.4184, 0.1275]], "relaxed_in": "r²SCAN", "starting_structure": "a calculated one from the Alexandria database"}, "values": {"net_doping_per_cm3": [1e+18, 1e+19, 1e+20, 1e+21], "seebeck_coefficient_microvolt_per_K": {"300 K": [691, 494, 304, 142], "600 K": [799, 601, 404, 214], "900 K": [845, 647, 449, 253]}, "seebeck_coefficient_with_scattering_by_density_of_states_microvolt_per_K": {"300 K": [574, 377, 198, 87], "600 K": [716, 518, 324, 155], "900 K": [784, 586, 389, 203]}, "seebeck_coefficient_by_axis_microvolt_per_K": {"best conducting": {"300 K": [665, 467, 280, 131], "600 K": [786, 588, 391, 207], "900 K": [838, 639, 441, 248]}, "second": {"300 K": [717, 519, 326, 154], "600 K": [816, 617, 419, 225], "900 K": [854, 656, 458, 260]}, "third": {"300 K": [727, 530, 335, 149], "600 K": [806, 608, 410, 216], "900 K": [847, 649, 450, 254]}}, "conductivity_over_relaxation_time_1e18_per_ohm_m_s": {"300 K": [0.012, 0.12, 1.2, 11], "600 K": [0.011, 0.11, 1.1, 11], "900 K": [0.01, 0.1, 1.0, 9.8]}, "conductivity_over_relaxation_time_by_axis_1e18_per_ohm_m_s": {"best conducting": {"300 K": [0.02, 0.2, 1.9, 16], "600 K": [0.015, 0.15, 1.5, 14], "900 K": [0.013, 0.13, 1.3, 13]}, "second": {"300 K": [0.0084, 0.084, 0.86, 9.6], "600 K": [0.0092, 0.092, 0.92, 9.4], "900 K": [0.0089, 0.089, 0.89, 8.8]}, "third": {"300 K": [0.0082, 0.082, 0.85, 9.3], "600 K": [0.0088, 0.088, 0.88, 8.8], "900 K": [0.0081, 0.081, 0.81, 8.0]}}, "fermi_level_below_the_valence_band_top_eV": {"300 K": [-0.13, -0.07, -0.01, 0.08], "600 K": [-0.33, -0.21, -0.09, 0.04], "900 K": [-0.56, -0.38, -0.2, -0.01]}, "conductivity_mass_in_electron_masses": {"300 K": [2.3, 2.3, 2.4, 2.5], "600 K": [2.5, 2.5, 2.6, 2.6], "900 K": [2.8, 2.8, 2.8, 2.9]}, "seebeck_mass_in_electron_masses": {"300 K": [4.6, 4.6, 4.9, 5.7], "600 K": [5.3, 5.4, 5.4, 5.4], "900 K": [5.1, 5.1, 5.1, 5.0]}, "highest_power_factor_over_relaxation_time_1e10_W_per_m_K2_s": {"300 K": 23, "600 K": 50, "900 K": 63}, "doping_at_that_power_factor_per_cm3": {"300 K": 1e+21, "600 K": 1e+21, "900 K": 1e+21}, "seebeck_coefficient_at_that_power_factor_microvolt_per_K": {"300 K": 142, "600 K": 214, "900 K": 253}, "gap_of_these_bands_eV": 2.03}, "ground_state": {"method": "r²SCAN", "program": "dft", "energy_above_hull_meV_per_atom": 47, "magnetic_order": "none"}, "notes_on_the_results": {"notes": ["The bands have a gap of 2.03 eV, against a gap of 2.03 eV without spin–orbit coupling.", "Within 0.3 eV of their top, the valence bands have maxima at Γ (one valley), at Γ (one valley, 0.04 eV lower) and at Γ (one valley, 0.05 eV lower).", "The highest power factor is sought among the dopings of 10¹⁷ to 10²¹ per cm³ that give the coefficient the carriers' own sign, and leave the Fermi level within 0.5 eV of the gap. At 300, 600 and 900 K it is still rising at one of those limits."]}, "run_times": {"this_property": ["r²SCAN+SOC single point with band energies, 3 runs (12 atoms, 4×4×4 k-mesh): from 14 s (bands at 84 k-points) to 31 s (bands at 225 k-points) on 16 vCPUs (AMD EPYC), summing to 59 s.", "BoltzTraP2, band interpolation and Boltzmann transport (12 atoms, 16 bands, 329 irreducible k-points): 9 s on 4 vCPUs (Intel Xeon).", "BoltzTraP2, band interpolation and search for valleys (12 atoms, 16 bands, 329 irreducible k-points): 5 s on 4 vCPUs (AMD EPYC).", "Together these used 17 vCPU-minutes."]}}